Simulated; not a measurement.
{"formula": "ThOBr", "space_group": "R-3m", "property": "relaxed structure and formation energy", "method": {"name": "r²SCAN+rVV10", "program": "our DFT code", "known_error": "On layered crystals in our tests, it missed measured formation enthalpies by 0.08 eV per atom and volumes by 1.9% on average. Its competing phases and elements may have used any of our builds. Put on one zero, their energies agreed within 0.13 meV per atom in nine of ten, but about one magnetic run in fifty ended in another state."}, "notes": ["The values with spin–orbit coupling rest on a further run, with no atom moved. All the others leave it out. In our tests on ThN and ThTe, the coupling raised the formation energy by 0.01 eV per atom in our DFT code, but by 0.06 and 0.03 in VASP.", "The hull is built from a list of measured and predicted phases of these elements, in the same method. Most of those were relaxed by a learned potential and then loosely by DFT, which in a few left the potential's cell as it was.", "In our tests the cohesive energies of Th to Cm missed by up to 1 eV per atom.", "The formation energy is relative to fcc Th, O₂ molecules and solid Br₂.", "Thorium has no stable isotope, so this crystal is radioactive."], "caution": "Some of these results are doubtful; see the notes after them.", "values": {"formation_energy_eV_per_atom": -2.961, "energy_above_hull_meV_per_atom": 6, "cohesive_energy_eV_per_atom": 6.52, "band_gap_eV": 1.0, "gap_is_direct": false, "least_direct_gap_eV": 1.04, "density_g_per_cm3": 7.67, "volume_Å3_per_atom": 23.66, "magnetic_order": "none", "formation_energy_with_spin_orbit_eV_per_atom": -2.952, "band_gap_with_spin_orbit_eV": 1.0, "least_direct_gap_with_spin_orbit_eV": 1.04, "dimensions_of_bonding": 2, "is_polar": false, "nearest_neighbours_Å": {"Th–O": 2.35, "Th–Br": 3.11}, "neighbours": {"Th": "4 O (1 at 2.35 and 3 at 2.38 Å) and 3 Br at 3.11 Å", "O": "4 Th (1 at 2.35 and 3 at 2.38 Å)", "Br": "3 Th at 3.11 Å"}, "shortest_distances_of_other_pairs_Å": {"Th–Th": 3.63}, "lowest_mixture_of_other_formulas": [{"formula": "ThOBr2", "space_group": "P6_3/mmc", "share_of_atoms": 0.667, "formation_energy_eV_per_atom": -2.858, "structure_is_from": "our own calculations"}, {"formula": "ThO2", "space_group": "Fm-3m", "share_of_atoms": 0.25, "formation_energy_eV_per_atom": -4.249, "structure_is_from": "the Materials Project"}, {"formula": "Th", "share_of_atoms": 0.083}], "energy_above_that_mixture_meV_per_atom": 6}, "structure": {"cell": {"a": 4.048, "c": 29.998}, "sites": [["Th", "6c", 0, 0, 0.213], ["O", "6c", 0, 0, 0.1346], ["Br", "6c", 0, 0, 0.3852]], "relaxed_in": "r²SCAN+rVV10", "before_relaxation": {"source": "a calculated one from the Alexandria database", "space_group": "R-3m", "cell": {"a": 4.076, "c": 32.369}, "sites": [["Th", "6c", 0, 0, 0.2099], ["O", "6c", 0, 0, 0.1372], ["Br", "6c", 0, 0, 0.393]]}}, "notes_on_the_results": {"notes": ["DFT reaches this structure both by itself and after a learned potential has taken the relaxation's first steps. No distortion of lower symmetry was looked for, except any that an order of spins or orbitals brings, so the crystal may be unstable against one.", "Through its 4 O and 3 Br, Th shares edges with 9 Th.", "The strongest bonds, judged by their lengths, form layers, and the shortest contact between those is Br–Br at 3.89 Å.", "Learned potentials relaxed some other structures of this formula and put them higher, and DFT didn't calculate them, so one may still be lower.", "No moments survive from a start with parallel spins.", "The band gap is indirect, from a point near k = (0.28, 0, 0.54) to the zone-boundary point k = (0.5, 0, 0.5). The least direct gap lies at a point near k = (0.28, 0, 0.54). Here k is in the reciprocal axes of the conventional cell.", "At its size, the gap in r²SCAN+rVV10 is typically 20 to 40% too narrow, by our tests, and can be under half the real one."]}, "run_times": {"relaxation_and_ground_state": ["The learned potential PET-MAD, first guess at the structure, which DFT may not use (6 atoms): 18 s on 4 vCPUs (Intel Xeon).", "Our DFT code, r²SCAN+rVV10 single point, 3 runs (6 atoms): from 3 s (49 k-points) to 8 s (100 k-points, spin-polarised) on 4 vCPUs (AMD EPYC), summing to 17 s.", "Our DFT code, r²SCAN+rVV10 relaxation, 3 runs (6 atoms): from 5 s (49 k-points, 2 steps) to 8 s (147 k-points, 7 steps) on 4 vCPUs (AMD EPYC), summing to 19 s.", "Our DFT code, r²SCAN+rVV10 relaxation (6 atoms, 338 k-points, 2 steps): 7 s on 16 vCPUs (AMD EPYC).", "Our DFT code, r²SCAN+rVV10 single point with band energies, 3 runs (6 atoms, 100 k-points): from 6 s (bands at 37 k-points) to 11 s (bands at 61 k-points) on 4 vCPUs (AMD EPYC), summing to 25 s.", "Our DFT code, r²SCAN+rVV10+SOC single point with band energies (6 atoms, 49 k-points, bands at 10 k-points): 13 s on 4 vCPUs (AMD EPYC).", "Together these used 8.0 vCPU-minutes."]}}